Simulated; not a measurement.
{"formula": "Ca3Tl", "space_group": "Fm-3m", "property": "plasma frequency and Fermi velocity", "method": {"name": "r²SCAN", "program": "The DFT code and BoltzTraP2 26.3.1", "known_error": "In our tests on 28 metals, its plasma frequencies missed the measured ones by 13% in the median and were mostly too high, most of all in the magnets Fe and FeSn, at 1.7 and 2.6 times the measured."}, "notes": ["BoltzTraP2 interpolated the bands from 145 irreducible k-points. The sums over the Fermi surface are at 300 K, without spin–orbit coupling. The plasma frequency is Drude's, unscreened. All electrons are taken to have one mean free path λ, which isn't calculated. Correlations that make electrons heavier are left out.", "The remaining notes are on the crystal's structure and ground state.", "A real form can lie above another if it is made at high pressure or temperature. DFT can also misrank two forms, as r²SCAN puts rutile above anatase, and hcp Co above bcc."], "values": {"plasma_frequency_eV": 3.32, "rms_fermi_velocity_1e5_m_per_s": 3.97, "resistivity_times_mean_free_path_1e-16_ohm_m2": 19.4}, "structure": {"cell": {"a": 8.05}, "sites": [["Ca", "4a", 0, 0, 0], ["Ca", "8c", 0.25, 0.25, 0.25], ["Tl", "4b", 0.5, 0.5, 0.5]], "relaxed_in": "r²SCAN", "starting_structure": "a calculated one from the Materials Project"}, "ground_state": {"method": "r²SCAN", "program": "dft", "energy_above_hull_meV_per_atom": 150, "magnetic_order": "none"}, "notes_on_the_results": {"notes": ["On their own k-mesh, these sums have 0.87 states per eV and atom at the Fermi level.", "The remaining notes are on the crystal's structure and ground state.", "Another structure of this formula, one from OQMD in space group P6_3cm, lies 136 meV per atom below the crystal."]}, "run_times": {"this_property": ["r²SCAN single point with band energies, 5 runs (4 atoms, 7×7×7 k-mesh): from 7 s (bands at 29 k-points) to 26 s (bands at 320 k-points) on 4 vCPUs (AMD EPYC), summing to 74 s.", "BoltzTraP2, band interpolation and Boltzmann transport, 3 runs (4 atoms, 3 bands): from 6 s (29 irreducible k-points) to 6 s (145 irreducible k-points) on 4 vCPUs (AMD EPYC), summing to 18 s.", "Together these used 6.1 vCPU-minutes."]}}